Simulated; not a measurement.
{"material": "amorphous SiO₂/largely crystalline HfO₂ with an oxide layer of Be, at 10.9×10¹⁴ cations/cm²", "family": "thinner and thicker dipole layers between amorphous silica and largely crystalline hafnia", "design": {"dopant": "Be", "codopant": null, "share": 50, "cations": 12}, "added_cations_1e14_per_cm2": {"Be": 10.88}, "method": "Learned potentials made this structure. NEP89 quenched the two films, and PET-MAD relaxed them, and then, with every mass set to 25 u, melted the middle of the stack at 5000 K, held it at 3200 K for 4.5 ps, cooled it to 1400 K in 9 ps and then to 100 K, and relaxed it. r²SCAN at 500 eV (PAW, Γ point, dipole correction) then relaxed it for up to 12 steps, towards 0.12 eV/Å. Atoms tagged 0 stayed where the potentials put them, and those tagged 2 moved as one body. The undoped stacks' and crystalline oxides' values were calculated beforehand in the DFT code, with the same PAW files. A threshold shift is the vacuum step of a blank, which is the same stack with a layer of HfO₂, less this stack's. The blank's layer has as many cations as this one. What HSE06 adds to the blank is taken from a blank with eight. No cell was tested for whether bonds still join the silica to the hafnia.", "check_against_measurements": "At this dose the method failed its check. With La, Al and Y, mean shifts from the blank were 0.37 V off, where predicting no shift gives 0.29, though the three came out in the measured order. From the stack with no layer, which wasn't the check's zero, they were 0.20 V off. The measured values were interpolated or scaled from other doses, and the other elements and quantities are unchecked at this one. No measured shift was compared for Be.", "limits": "There is no silicon channel, gate metal or fixed charge, and the layer was put at the interface by hand. The potentials have no explicit long-range electrostatics. PET-MAD's energies favour large dipoles more than r²SCAN's do, so it probably exaggerates differences between layers. The slab's free faces can set its gap. The melt's height is fixed by an assumed volume for each oxide, which the added thickness mostly repeats.", "note": "This is one small glass. Its step scatters from glass to glass by 0.6 to 1.2 V, depending on the layer, so only the mean of many is a prediction. A state's shares are as the DFT code divides it among the atoms, and another division would give other shares.", "zero_of_the_shifts": "The blank only adds HfO₂ to HfO₂, which should shift nothing, yet its vacuum step lies 0.41 ± 0.05 V from that of the stack with no layer, for an unknown cause. So the zero of these shifts is unsure by about that much, and those from the blank were mostly more negative than the measured ones. This layer's mean shift is negative from the blank and positive from the stack with no layer, so the calculation doesn't show which way it moves a threshold.", "threshold_shift_of_all_cells_V": {"mean": -0.054, "standard_error": 0.084, "cells": 128, "mean_from_the_stack_with_no_layer": 0.356}, "r2SCAN": {"vacuum_step_hafnia_less_silica_eV": -2.207, "slab_gap_eV": 3.42, "highest_filled_state_shares": {"Si": 0.03, "O": 0.93, "Hf": 0.0, "Be": 0.04}, "lowest_empty_state_shares": {"Si": 0.0, "O": 0.4, "Hf": 0.6, "Be": 0.0}, "threshold_shift_V": 0.944, "largest_force_left_eV_per_angstrom": 0.833, "dopants": {"Be": {"effective_coordination_number": 3.22, "oxygen_bond_angstrom": 1.578, "share_of_its_oxygens_on_Si": 0.4, "share_of_its_oxygens_on_Hf": 0.67}}, "Si_O_Si_bridges": 41, "oxygens_on_one_Si": 14, "O_O_bonds": 0}, "structure_from_the_learned_potentials": {"cell_angstrom": [10.5, 10.5, 28.0], "elements": "Si Si O O Si O Si O Si Si O O O O O O Si O O Si O O Si O O O O O Si O O O O Si O O Si Si O O Si O Si Si O O Si Si O O O O O O Si O O O O O O O Si O O Si O Si Si O O Si O O O Hf Hf O Hf Hf O Hf Hf O O O O O O Hf O O O O O O O O O Hf Hf O O O Hf Hf O O O Hf O O O O Hf O Hf O O Hf Hf O Hf Hf Hf Hf O O O O O Hf O Hf O O O O O Hf O O O Hf Be O O O Be Be Be Be Be O O O O Be O Be Be Be O O Be Be O O", "tags": "101011110001111000100001101100000001100111100011101010011100011000010001112212221112122122111221222121121112122221211122121121211122221121211122111111111111111111111111", "positions_angstrom": [[1.416, 4.489, 11.594], [3.743, 7.962, 6.189], [8.09, 8.275, 11.824], [6.683, 7.696, 8.084], [8.929, 6.892, 12.117], [1.279, 7.86, 9.473], [3.442, 9.882, 11.586], [2.717, 5.6, 9.184], [7.82, 4.75, 7.242], [2.595, 2.684, 7.519], [5.491, 1.182, 6.356], [3.051, 7.67, 14.189], [4.098, 5.924, 12.631], [3.611, 10.231, 13.251], [6.526, 9.638, 10.013], [7.615, 5.301, 8.761], [2.109, 6.927, 8.499], [10.08, 1.79, 8.355], [6.226, 7.027, 10.472], [6.416, 6.373, 8.969], [4.412, 10.348, 8.318], [3.906, 3.559, 7.838], [4.159, 0.345, 6.781], [5.06, 6.31, 15.155], [3.586, 8.303, 11.41], [9.396, 4.462, 7.079], [5.671, 3.918, 12.779], [4.502, 0.403, 10.84], [6.806, 7.455, 6.472], [1.114, 6.364, 7.367], [6.284, 1.548, 8.852], [2.072, 2.208, 8.955], [2.573, 7.153, 5.337], [4.028, 4.717, 8.959], [5.128, 5.672, 8.306], [0.705, 3.871, 10.213], [10.174, 8.067, 9.625], [6.64, 1.864, 7.287], [7.368, 5.939, 6.217], [2.864, 3.689, 12.026], [0.405, 10.466, 11.336], [1.805, 6.052, 11.55], [6.398, 9.684, 13.963], [9.496, 8.738, 6.544], [3.752, 9.564, 5.889], [1.523, 3.654, 6.845], [3.685, 6.199, 14.242], [0.568, 2.364, 9.585], [4.68, 4.33, 10.384], [0.493, 5.216, 5.149], [9.914, 7.362, 13.362], [6.892, 3.44, 7.01], [1.995, 10.34, 11.115], [9.544, 8.254, 8.106], [1.056, 6.641, 5.775], [9.625, 6.85, 10.588], [5.604, 1.087, 16.866], [0.108, 1.481, 10.863], [3.296, 7.754, 7.754], [2.926, 1.389, 6.628], [8.011, 1.134, 6.889], [10.056, 9.503, 10.354], [4.355, 4.356, 11.974], [10.473, 7.84, 5.592], [5.292, 7.533, 5.857], [9.605, 1.288, 6.861], [10.063, 10.273, 6.479], [5.453, 0.263, 9.507], [0.107, 3.94, 6.141], [7.954, 8.522, 6.002], [10.096, 2.412, 5.753], [6.658, 8.473, 11.142], [6.784, 4.022, 17.858], [3.13, 9.747, 18.134], [1.8, 4.062, 21.034], [8.52, 0.561, 22.416], [6.098, 2.351, 15.453], [4.518, 7.566, 20.84], [3.273, 0.563, 22.425], [5.934, 2.312, 21.315], [4.896, 7.862, 17.422], [10.299, 8.992, 14.454], [2.894, 3.28, 15.962], [9.77, 4.065, 20.829], [8.109, 10.128, 17.016], [9.769, 0.564, 20.833], [4.569, 2.316, 22.792], [8.16, 2.008, 19.156], [4.519, 0.567, 20.837], [0.686, 5.813, 21.315], [5.287, 8.938, 14.938], [4.887, 3.899, 16.377], [4.096, 2.196, 14.681], [9.768, 7.564, 20.83], [1.799, 7.565, 21.035], [8.11, 1.849, 15.506], [9.817, 2.316, 22.79], [7.377, 9.314, 22.839], [7.376, 5.809, 22.844], [9.918, 2.502, 16.126], [5.934, 9.313, 21.317], [9.61, 3.97, 17.483], [0.716, 5.913, 19.272], [2.126, 2.313, 22.851], [6.622, 7.617, 18.513], [4.734, 0.466, 18.502], [2.868, 4.466, 17.839], [2.127, 9.314, 22.85], [0.358, 9.417, 18.855], [3.271, 7.563, 22.427], [7.048, 0.563, 21.024], [4.519, 4.07, 20.84], [1.799, 0.563, 21.037], [1.079, 2.941, 15.105], [0.686, 2.313, 21.319], [5.142, 2.338, 19.212], [1.353, 10.47, 17.228], [9.394, 7.929, 16.14], [9.818, 9.309, 22.79], [8.523, 7.559, 22.416], [4.855, 4.19, 18.524], [7.376, 2.31, 22.838], [8.915, 0.192, 18.782], [10.059, 7.47, 18.663], [0.685, 9.312, 21.318], [9.07, 5.8, 16.256], [7.049, 4.063, 21.025], [7.96, 5.698, 12.613], [2.538, 1.552, 17.036], [10.401, 1.313, 17.88], [7.046, 7.561, 21.032], [3.271, 4.063, 22.426], [9.818, 5.81, 22.787], [8.522, 4.06, 22.414], [5.771, 5.891, 19.242], [9.611, 4.365, 15.038], [4.568, 5.814, 22.801], [2.387, 7.214, 17.742], [2.126, 5.814, 22.846], [8.344, 3.93, 18.976], [10.189, 0.334, 15.581], [8.488, 6.161, 18.316], [4.57, 9.316, 22.796], [5.932, 5.811, 21.323], [3.91, 8.912, 14.108], [6.926, 4.382, 14.916], [1.352, 8.854, 15.871], [7.057, 7.47, 16.478], [4.383, 0.99, 13.805], [1.505, 7.424, 16.512], [8.038, 8.706, 16.227], [8.511, 0.322, 15.675], [5.515, 7.669, 15.976], [0.466, 6.249, 16.806], [7.92, 9.556, 14.616], [5.974, 0.776, 13.961], [0.361, 4.226, 12.74], [5.704, 4.978, 15.559], [2.776, 5.038, 14.85], [1.824, 5.731, 18.085], [6.975, 4.722, 13.295], [3.504, 8.222, 17.91], [0.092, 10.14, 12.886], [5.959, 9.056, 12.529], [0.354, 4.048, 14.169], [2.997, 6.932, 11.763], [5.909, 9.483, 19.195], [8.381, 8.662, 18.994]]}, "structure_after_r2SCAN": {"cell_angstrom": [10.5, 10.5, 28.0], "elements": "Si Si O O Si O Si O Si Si O O O O O O Si O O Si O O Si O O O O O Si O O O O Si O O Si Si O O Si O Si Si O O Si Si O O O O O O Si O O O O O O O Si O O Si O Si Si O O Si O O O Hf Hf O Hf Hf O Hf Hf O O O O O O Hf O O O O O O O O O Hf Hf O O O Hf Hf O O O Hf O O O O Hf O Hf O O Hf Hf O Hf Hf Hf Hf O O O O O Hf O Hf O O O O O Hf O O O Hf Be O O O Be Be Be Be Be O O O O Be O Be Be Be O O Be Be O O", "tags": "101011110001111000100001101100000001100111100011101010011100011000010001112212221112122122111221222121121112122221211122121121211122221121211122111111111111111111111111", "positions_angstrom": [[1.29, 4.55, 11.42], [3.743, 7.962, 6.189], [7.921, 8.385, 11.854], [6.683, 7.696, 8.084], [8.672, 6.941, 12.103], [1.211, 7.822, 9.466], [3.22, 9.881, 11.268], [2.728, 5.613, 9.206], [7.82, 4.75, 7.242], [2.595, 2.684, 7.519], [5.491, 1.182, 6.356], [2.549, 7.722, 13.922], [3.934, 6.01, 12.587], [3.076, 10.264, 12.902], [6.491, 9.685, 9.98], [7.615, 5.301, 8.761], [2.109, 6.927, 8.499], [10.08, 1.79, 8.355], [6.154, 7.052, 10.434], [6.416, 6.373, 8.969], [4.412, 10.348, 8.318], [3.906, 3.559, 7.838], [4.159, 0.345, 6.781], [4.47, 6.498, 15.236], [3.403, 8.306, 11.154], [9.396, 4.462, 7.079], [5.431, 3.994, 13.008], [4.381, 0.427, 10.751], [6.806, 7.455, 6.472], [1.114, 6.364, 7.367], [6.284, 1.548, 8.852], [2.072, 2.208, 8.955], [2.573, 7.153, 5.337], [4.028, 4.717, 8.959], [5.128, 5.672, 8.306], [0.653, 3.961, 10.0], [10.118, 8.094, 9.622], [6.64, 1.864, 7.287], [7.368, 5.939, 6.217], [2.739, 3.764, 11.872], [0.317, 10.512, 11.138], [1.632, 6.111, 11.482], [5.827, 9.834, 13.698], [9.496, 8.738, 6.544], [3.752, 9.564, 5.889], [1.523, 3.654, 6.845], [3.27, 6.298, 14.127], [0.553, 2.411, 9.533], [4.69, 4.373, 10.425], [0.493, 5.216, 5.149], [9.316, 7.34, 13.6], [6.892, 3.44, 7.01], [1.835, 10.332, 10.635], [9.544, 8.254, 8.106], [1.056, 6.641, 5.775], [9.524, 6.962, 10.674], [4.987, 1.312, 16.406], [0.072, 1.574, 10.843], [3.296, 7.754, 7.754], [2.926, 1.389, 6.628], [8.011, 1.134, 6.889], [9.889, 9.568, 10.231], [4.215, 4.437, 11.976], [10.473, 7.84, 5.592], [5.292, 7.533, 5.857], [9.605, 1.288, 6.861], [10.063, 10.273, 6.479], [5.424, 0.3, 9.489], [0.107, 3.94, 6.141], [7.954, 8.522, 6.002], [10.096, 2.412, 5.753], [6.52, 8.504, 11.078], [6.046, 4.822, 17.367], [2.42, 10.056, 18.0], [1.028, 4.58, 20.573], [7.748, 1.078, 21.955], [5.408, 2.494, 14.924], [3.746, 8.084, 20.38], [2.501, 1.081, 21.965], [5.162, 2.83, 20.854], [4.188, 8.311, 17.129], [9.765, 9.332, 14.28], [2.396, 3.464, 15.677], [8.999, 4.583, 20.369], [7.515, 10.696, 16.589], [8.998, 1.081, 20.373], [3.797, 2.834, 22.331], [7.503, 2.585, 18.563], [3.747, 1.084, 20.377], [-0.085, 6.331, 20.855], [4.648, 9.161, 14.627], [4.4, 4.035, 15.89], [3.395, 2.229, 14.304], [8.996, 8.082, 20.37], [1.027, 8.082, 20.575], [7.446, 2.24, 14.95], [9.045, 2.833, 22.329], [6.605, 9.832, 22.379], [6.605, 6.326, 22.384], [9.247, 2.862, 15.688], [5.162, 9.831, 20.857], [8.857, 4.414, 16.93], [-0.063, 6.347, 18.798], [1.354, 2.831, 22.39], [5.926, 8.146, 18.169], [3.962, 0.971, 18.06], [2.24, 4.825, 17.396], [1.356, 9.831, 22.389], [-0.314, 9.914, 18.52], [2.5, 8.081, 21.966], [6.277, 1.08, 20.563], [3.747, 4.588, 20.379], [1.027, 1.081, 20.576], [0.611, 3.006, 14.934], [-0.086, 2.83, 20.858], [4.562, 2.836, 18.738], [0.818, 10.829, 17.024], [8.876, 8.433, 16.055], [9.046, 9.827, 22.329], [7.751, 8.077, 21.956], [4.126, 4.694, 18.161], [6.604, 2.828, 22.378], [8.247, 0.741, 18.335], [9.301, 7.953, 18.163], [-0.087, 9.83, 20.858], [8.637, 6.16, 15.551], [6.277, 4.581, 20.564], [7.699, 5.715, 12.347], [2.207, 1.842, 17.004], [9.847, 1.751, 17.428], [6.274, 8.078, 20.571], [2.5, 4.58, 21.966], [9.046, 6.328, 22.326], [7.75, 4.578, 21.954], [4.986, 6.42, 18.85], [9.319, 4.586, 14.533], [3.797, 6.331, 22.341], [1.747, 7.571, 17.444], [1.354, 6.331, 22.386], [7.641, 4.546, 18.449], [9.505, 0.683, 15.069], [7.83, 6.641, 17.862], [3.799, 9.833, 22.335], [5.16, 6.328, 20.862], [3.292, 9.031, 13.855], [6.802, 5.357, 14.871], [0.859, 9.274, 15.598], [6.4, 8.107, 16.203], [3.751, 1.058, 13.426], [1.005, 7.773, 16.137], [7.476, 9.196, 16.004], [7.876, 0.712, 15.168], [4.882, 8.031, 15.755], [0.04, 6.541, 16.259], [7.357, 9.85, 14.308], [5.349, 0.888, 13.528], [0.181, 4.158, 12.457], [5.492, 5.339, 15.743], [2.25, 5.124, 14.496], [1.057, 6.132, 17.6], [6.74, 5.044, 13.338], [2.842, 8.561, 17.76], [0.077, 10.062, 12.673], [5.624, 9.004, 12.346], [0.145, 4.172, 13.894], [2.813, 7.0, 11.659], [5.182, 10.004, 18.775], [7.683, 9.22, 18.574]]}, "run_times": ["melt and quench of 2 cells with the learned potential PET-MAD, 64 runs (168 atoms): 2,757 to 4,748 s each on 4 vCPUs (AMD EPYC, Intel Xeon).", "r²SCAN relaxation, 128 runs (168 atoms): 110 to 756 s each on 16 vCPUs (AMD EPYC, Intel Xeon).", "HSE06 single point, 4 runs (168 atoms): 396 to 638 s each on 16 vCPUs (AMD EPYC, Intel Xeon)."]}